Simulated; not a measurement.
{"formula": "Mg2Au2SbAs", "space_group": "Pm", "property": "Mössbauer parameters", "of": {"nucleus": "121Sb"}, "method": {"name": "r²SCAN", "program": "dft", "known_error": "In our tests its isomer shifts missed 16 measured ones by 0.5 mm/s on average, and its quadrupole couplings missed 83 measured ones of various elements, three of them Sb's, by 10% in the median."}, "notes": ["The parameters are for atoms at rest. Velocities are for the γ ray of 37.13 keV. The coupling is eQVzz, for the ground level's tabulated quadrupole moment Q of −543 mb (Stone, IAEA, INDC(NDS)-0833, 2021). A site's number counts its element's sites in the structure's order.", "The isomer shift is against InSb, from the density at the nucleus by a straight line that is fitted to the measured shifts of 16 sites. In our tests that line put InSb itself at +0.47 mm/s, and not at zero. How well it ranks similar crystals hasn't been tested.", "Spin–orbit coupling is left out, which can move the gradients at and beside Au and Sb. In our tests it moved some heavy elements' by next to nothing, and Bi's in Bi₂Se₃ by over half."], "caution": "Some of these results are doubtful; see the notes after them.", "structure": {"cell": {"a": 10.999, "b": 4.507, "c": 10.995, "beta": 109.72}, "sites": [["Mg", "1a", 0, 0, 0], ["Mg", "1a", 0.2407, 0, 0.752], ["Mg", "1a", 0.4919, 0, 0.506], ["Mg", "1a", 0.7526, 0, 0.2675], ["Mg", "1b", 0.1231, 0.5, 0.3878], ["Mg", "1b", 0.3777, 0.5, 0.1335], ["Mg", "1b", 0.6128, 0.5, 0.874], ["Mg", "1b", 0.8728, 0.5, 0.6309], ["Au", "1a", 0.2444, 0, 0.5083], ["Au", "1a", 0.505, 0, 0.2623], ["Au", "1a", 0.7455, 0, 0.0063], ["Au", "1a", 0.9962, 0, 0.7533], ["Au", "1b", 0.1241, 0.5, 0.1259], ["Au", "1b", 0.3629, 0.5, 0.8757], ["Au", "1b", 0.6145, 0.5, 0.6243], ["Au", "1b", 0.8758, 0.5, 0.3876], ["Sb", "1a", 0.2489, 0, 0.2562], ["Sb", "1a", 0.4933, 0, 0.0046], ["Sb", "1a", 0.743, 0, 0.7526], ["Sb", "1b", 0.8731, 0.5, 0.1325], ["As", "1a", 0.9978, 0, 0.5091], ["As", "1b", 0.1188, 0.5, 0.8763], ["As", "1b", 0.3668, 0.5, 0.6292], ["As", "1b", 0.6253, 0.5, 0.3834]], "relaxed_in": "r²SCAN", "starting_structure": "a calculated one from the Open Quantum Materials Database"}, "values": {"sites": {"Sb1": {"isomer_shift_mm_per_s": 0.56, "quadrupole_coupling_mm_per_s": -0.57, "Vzz_1e21_V_per_m2": 1.3, "asymmetry": 0.74, "Vzz_axis": "towards a neighbouring Au"}, "Sb2": {"isomer_shift_mm_per_s": 0.57, "quadrupole_coupling_mm_per_s": -0.89, "Vzz_1e21_V_per_m2": 2.03, "asymmetry": 0.36, "Vzz_axis": "at 68° to its shortest bond (to Au)"}, "Sb3": {"isomer_shift_mm_per_s": 0.58, "quadrupole_coupling_mm_per_s": -0.63, "Vzz_1e21_V_per_m2": 1.44, "asymmetry": 0.66, "Vzz_axis": "at 29° to its shortest bond (to Au)"}, "Sb4": {"isomer_shift_mm_per_s": 0.48, "quadrupole_coupling_mm_per_s": -1.01, "Vzz_1e21_V_per_m2": 2.31, "asymmetry": 0.24, "Vzz_axis": "at 79° to its shortest bond (to Au)"}}, "mean_isomer_shift_mm_per_s": 0.55}, "ground_state": {"method": "r²SCAN", "program": "dft", "energy_above_hull_meV_per_atom": 30, "magnetic_order": "none"}, "notes_on_the_results": {"notes": ["At Sb4, a coarser mesh of k-points changes the quadrupole coupling by 0.07 mm/s.", "By Löwdin's projections, Sb2's valence shell holds 1.80 s and 4.26 p electrons, of which the p orbital along the axis of Vzz holds 1.41 electrons, and the two across it 1.42 each on average; Sb3's valence shell holds 1.80 s and 4.25 p electrons, of which the p orbital along the axis of Vzz holds 1.41 electrons, and the two across it 1.42 each on average; Sb4's valence shell holds 1.80 s and 4.23 p electrons, of which the p orbital along the axis of Vzz holds 1.40 electrons, and the two across it 1.42 each on average. These counts move charge from anions to cations, so they compare only between sites with like neighbours, and to about 0.03 electron. In our tests an imbalance of under 0.2 electron followed the gradient poorly. In a few test crystals an s electron was worth about −19 mm/s of shift, and a p electron +1."]}, "run_times": {"this_property": ["r²SCAN single point with electric field gradients, 2 runs (24 atoms): 77 s (180 k-points) and 2.8 min (350 k-points) on 16 vCPUs (Intel Xeon).", "r²SCAN single point (24 atoms, 180 k-points): 88 s on 16 vCPUs (Intel Xeon).", "Together these used 88 vCPU-minutes."]}}